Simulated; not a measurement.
{"formula": "Tl4Br3F2", "space_group": "C2/m", "property": "optical response and colour of a metal", "method": {"name": "r²SCAN+rVV10", "program": "dft", "known_error": "In our tests on 21 metals, its reflectance near 633 nm missed the measured one by 4 percentage points in the median, but by 19 to 28 in copper, TiN and AuAl₂, and in an earlier test by 38 in VN."}, "notes": ["The spectrum is that of independent particles, without local fields or spin–orbit coupling. The free electrons' damping isn't calculated, but taken as 0.1 eV. The transitions between bands are smeared by 0.1 eV, and their lifetimes, which would smooth peaks and dips, are left out.", "A reflectance is a flat surface's at normal incidence, and the colour is that of its mirror reflection in daylight. They and ε are means over polarisations. The film is free-standing and has that mean ε, and the sunlight is AM1.5G. The sphere is far smaller than the wavelength, and a value for a range is a mean over photon energy. The dip is the lowest clear local minimum from 390 to 750 nm, and its place is only rough.", "The lowest plasmon is taken as the first energy at which ε₁ rises through zero with an ε₂ under 2, or under 5 if that zero is sharp. The strongest peak of energy loss can lie far higher. Over 8 eV ε₁ often grazes zero, so the plasmon can be many eV wide, and another zero could have counted. Its energy hasn't been tested against measurement."], "values": {"unscreened_plasma_energy_of_free_electrons_eV": 1.71, "least_unscreened_plasma_energy_over_polarisations_eV": 0.63, "polarisation_of_plasmon_and_onset": "in the direction in which the crystal conducts best", "lowest_plasmon_eV": 9.95, "interband_onset_eV": null, "reflectance_percent": {"450 nm": 10, "550 nm": 11, "633 nm": 18, "650 nm": 18}, "permittivity_at_633_nm": {"ε1": 2.4, "ε2": 2.7}, "dip_in_reflectance": {"wavelength_nm": 480, "reflectance_percent": 8}, "interband_ε2": {"0.5 eV": 13, "0.75 eV": 7.2, "1 eV": 4.7, "1.25 eV": 2.4, "1.5 eV": 0.79, "2 eV": 2.3, "3 eV": 0.19, "5 eV": 4.6}, "colour_CIELAB": {"L*": 41, "a*": 11, "b*": 5, "C*": 12}, "sunlight_absorbed_by_an_opaque_piece_percent": 79, "daylight_through_a_10_nm_film_percent": 84, "width_of_hyperbolic_range_eV": 0.27, "absorption_of_a_small_sphere_in_water_um2_per_um3": {"400 to 700 nm": 6.2, "700 to 1350 nm": 11}, "mean_interband_ε2_from_800_to_2500_nm": 5.2}, "structure": {"cell": {"a": 14.108, "b": 4.204, "c": 9.684, "beta": 120.5}, "sites": [["Tl", "4i", 0.1061, 0, 0.421], ["Tl", "4i", 0.3152, 0, 0.8904], ["Br", "2a", 0, 0, 0], ["Br", "4i", 0.3689, 0, 0.2751], ["F", "4i", 0.3115, 0, 0.6406]], "relaxed_in": "r²SCAN+rVV10", "starting_structure": "a calculated one from the Alexandria database"}, "ground_state": {"method": "r²SCAN+rVV10", "program": "dft", "energy_above_hull_meV_per_atom": 70, "magnetic_order": "none"}, "notes_on_the_results": {"notes": ["The free electrons' plasma energy is 1.71 eV (2.5 along b, 1.5 at 54° from a and 0.6 at 23° from c). The plasmon is given for light polarised in the direction in which the crystal conducts best. That polarisation's ε₁ first rises through zero at 1.07 eV, but with an ε₂ of 2.1 that is too damped to count as a plasmon. With such a loss a zero counts only if its width is under a fifth of its energy, and this one's width is 0.44 eV. The lowest zero that is sharp, or has little loss, is the plasmon at 9.95 eV.", "Up to 8 eV, the mean ε₂ of the transitions between bands has local peaks of 13 at 0.5 eV, 3.2 at 1.9 eV and 6.9 at 5.8 eV. For light polarised in the direction in which the crystal conducts best, the ε₂ of the transitions between bands is already over 1 at 0.3 eV, the lowest energy that is looked at, so no onset is given. But it falls under 1 higher up. Counting only energies below 5 eV, it stays there longest from 2.33 eV, and that stretch ends at 3.31 eV. A clear window, in which it stays under 1 just above the plasmon, is looked for only where the plasmon lies under 5 eV.", "At 633 nm, by axis, ε is 0.36 + 5.0i along b, 3.2 + 2.1i nearly perpendicular to the bc plane and 3.7 + 0.82i at 5° from c. Depending on the polarisation, the reflectance runs from 10 to 30%, a contrast of 19 points by the unrounded values.", "Between 0.5 and 5 eV, a small sphere of it in water absorbs with its most prominent peak at 1.22 eV, where its cross-section for each volume is 23 μm² per μm³ and ε is −2.8 + 2.6i for the polarisation that absorbs most. The sphere's plasmon needs ε₁ near −3.5 and a small ε₂.", "From 0.55 eV to 0.82 eV the crystal is hyperbolic: ε₁ is negative for one polarisation and positive for another, and in both larger in size than ε₂. The loss matters least at 0.60 eV, where ε is −12 + 4.4i along b and 4.6 + 1.6i at 5° from c. Its lower end is set by the positive ε₁, and just beyond it ε is 4.1 + 4.6i at 9° from c. Its upper end is set by the negative ε₁, and just beyond it ε is −2.6 + 2.7i along b."]}, "run_times": {"this_property": ["r²SCAN+rVV10 single point with independent-particle optics (9 atoms, 240 k-points, 112 bands, k·p interpolation between the k-points): 51 s on 16 vCPUs (Intel Xeon)."]}}